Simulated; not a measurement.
{"formula": "Ni2NbSn", "space_group": "Fm-3m", "property": "sound speeds, the Debye temperature, and rough estimates of the thermal conductivity", "method": {"name": "Christoffel's equation for sound, starting from the crystal as relaxed in vdW-DF3-opt2", "program": "VASP 6.6.1", "run_in": "vdW-DF3-opt2", "by_quantity": ["Debye temperature, longitudinal speed of sound, transverse speed of sound: vdW-DF3-opt2, from the elastic constants"], "in_general": "The elastic constants, from strained cells in the ground state's own method, give the speeds and the Debye temperature. Cahill's model gives the conductivity of a glass, and Slack's formula a rough one for the crystal, with no scattering calculated and the anharmonicity guessed from Poisson's ratio. In our test on 51 measured crystals, with r²SCAN's elastic constants, Slack's was typically off by a factor of 2.6, either way. The ground state's own program gives the stresses. Our own scripts fit the elastic constants to them, and apply the published formulas."}, "values": {"longitudinal_sound_speed_of_a_polycrystal_in_km/s": 4.98, "shear_sound_speed_of_a_polycrystal_in_km/s": 2.01, "Debye_mean_of_the_sound_speeds_in_km/s": 2.18, "highest_sound_speed_in_any_direction_in_km/s": 5.52, "lowest_sound_speed_in_any_direction_in_km/s": 1.13, "acoustic_impedance_of_a_polycrystal_in_MRayl": 46.6, "Debye_temperature_from_the_elastic_constants_in_K": 265, "least_lattice_thermal_conductivity_at_300_K_by_Cahill's_model_in_W/(m_K)": 0.76, "lattice_thermal_conductivity_at_300_K_by_Slack's_formula_in_W/(m_K)": null}, "structure": {"cell": {"a": 6.157}, "sites": [["Ni", "8c", 0.25, 0.25, 0.25], ["Nb", "4a", 0, 0, 0], ["Sn", "4b", 0.5, 0.5, 0.5]], "relaxed_in": "vdW-DF3-opt2", "starting_structure": "a measured one from the Crystallography Open Database"}, "notes_on_the_results": {"notes": ["Sound, from the elastic constants by VASP's vdW-DF3-opt2: in a polycrystal 4.98 km/s lengthwise and 2.01 in shear, from a bulk modulus of 182 GPa, a shear modulus of 37.9 GPa and a density of 9.36 g/cm³. Its acoustic impedance is 46.6 MRayl.", "The three waves' speeds in km/s are 4.59, 2.88 and 2.88 along a. Over all directions they range from 1.13 to 5.52.", "Debye temperature: 265 K, from a mean speed of 2.18 km/s, which is over the single crystal's directions and weights the slowest waves most.", "Cahill's model gives 0.76 W/(m K) at 300 K for the conductivity that its lattice would have as a glass, which is roughly the least that it could have.", "In vdW-DF3-opt2 it is a metal, whose electrons carry and scatter heat, so Slack's estimate is left out."]}, "run_times": {"this_calculation": ["The learned potential PET-OMat, finite-difference Hessian to precondition DFT's relaxation, 2 runs (4 atoms): 8 to 9 s each on 4 vCPUs (Intel Xeon).", "VASP, vdW-DF3-opt2 relaxation in a fixed cell for the elastic constants, 2 runs (4 atoms, 17×17×17 k-mesh, 2 steps): 9.3 to 13 min each on 16 vCPUs.", "Together these used 5.8 vCPU-hours."]}}